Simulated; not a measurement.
{"formula": "RbCaBr2Cl", "space_group": "P4/mbm", "property": "band gap under pressure", "method": {"name": "r²SCAN+rVV10, from cells of slightly less and more volume with the shape and atoms relaxed, at 0 K", "program": "dft", "known_error": "In our tests of r²SCAN on nine mostly stiff crystals without moments, the gap's dE/d ln V was on average 1.0 eV from the measured one and its dE/dP 7 meV per GPa, though a soft crystal's error per GPa can be many times that."}, "notes": ["The remaining notes are on the crystal's structure and ground state.", "The gap of a halide in r²SCAN+rVV10 is typically 25 to 35% too narrow, by our tests."], "structure": {"cell": {"a": 7.864, "c": 5.389}, "sites": [["Rb", "2c", 0, 0.5, 0.5], ["Ca", "2a", 0, 0, 0], ["Br", "4g", 0.1956, 0.6956, 0], ["Cl", "2b", 0, 0, 0.5]], "relaxed_in": "r²SCAN+rVV10", "starting_structure": "a calculated one, made by putting other elements into a structure from the Materials Project or the Crystallography Open Database and relaxing it with the learned potential PET-OMat"}, "values": {"gap_slope_with_pressure_meV_per_GPa": 121, "gap_slope_with_log_volume_eV": -2.99, "least_direct_gap_slope_with_log_volume_eV": -2.16, "hydrostatic_bulk_modulus_GPa": 24.8}, "ground_state": {"method": "r²SCAN+rVV10", "program": "dft", "energy_above_hull_meV_per_atom": 23, "band_gap_eV": 5.3, "magnetic_order": "none"}, "notes_on_the_results": {"notes": ["With 2% less and more volume (steps of 0.02 in ln V), and the shape and atoms relaxed, the pressure changes by +0.52 and −0.47 GPa, which is a bulk modulus of 24.8 GPa. Each 1% of volume changes a by 0.41% and c by 0.18%.", "The r²SCAN+rVV10 gap changes by +60 meV when squeezed and by −60 meV when stretched, so dE/d ln V is −2.99 eV and dE/dP is 120.9 meV per GPa.", "The least direct gap changes by +43 meV when squeezed and by −44 meV when stretched, so its dE/d ln V is −2.16 eV and its dE/dP is 87.4 meV per GPa."]}, "run_times": {"this_property": ["r²SCAN+rVV10 relaxation in a fixed cell, 5 runs (10 atoms, 175 k-points): from 4 s (1 step) to 6 s (3 steps) on 16 vCPUs (AMD EPYC), summing to 24 s.", "r²SCAN+rVV10 single point with band energies, 3 runs (10 atoms, 24 k-points, bands at 31 k-points): 11 to 12 s each on 4 vCPUs (AMD EPYC), summing to 34 s.", "Together these used 8.7 vCPU-minutes."]}}